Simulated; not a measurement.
{"formula": "Na2CdSiO4", "space_group": "I-4", "property": "spin–orbit splittings at the band edges", "method": {"name": "r²SCAN with spin–orbit coupling", "program": "dft", "known_error": "In our tests on 11 semiconductors with no atom heavier than tellurium, r²SCAN's split-off energies were typically 5% under the measured ones (in Carrier and Wei, arXiv:cond-mat/0403409), while its gaps are usually too narrow, and its spin splittings have had only one test against measurement (Sakano et al., arXiv:1205.3005)."}, "notes": ["The bands, and so the gap, were made self-consistent with spin–orbit coupling, with no atom moved.", "Coordinates of k are in the reciprocal axes of the conventional cell.", "The remaining notes are on the crystal's structure and ground state.", "The gap in r²SCAN is typically 20 to 30% too narrow, by our tests."], "structure": {"cell": {"a": 5.03, "c": 8.642}, "sites": [["Na", "2a", 0, 0, 0], ["Na", "2c", 0, 0.5, 0.25], ["Cd", "2b", 0, 0, 0.5], ["Si", "2d", 0, 0.5, 0.75], ["O", "8g", 0.1853, 0.3012, 0.6446]], "relaxed_in": "r²SCAN", "starting_structure": "a calculated one from the Alexandria database"}, "values": {"r²SCAN_gap_without_the_coupling_eV": 2.99, "r²SCAN_gap_with_the_coupling_eV": 2.98, "valence_top_at": "near k = (0.47, 0.51, 0)", "conduction_bottom_at": "Γ", "valence_spin_splitting_meV": 2, "valence_spin_splitting_coefficient_α_eV_Å": "under 0.05", "conduction_spin_splitting_meV": 0, "conduction_spin_splitting_coefficient_α_eV_Å": "under 0.05"}, "ground_state": {"method": "r²SCAN", "program": "dft", "energy_above_hull_meV_per_atom": 23, "magnetic_order": "none"}, "notes_on_the_results": {"notes": ["Without the coupling, neither edge is a threefold level that lies clear of the other bands, so no split-off energy is given.", "Spins at the valence edge: the band's two branches lie 2.4 meV apart. The edge lies 0.037 Å⁻¹ from the zone-boundary point k = (0.5, 0.5, 0), where time reversal makes them meet, and under 1 meV higher than the band there. Near that point they have no splitting that is linear in k, or one with a coefficient under 0.05 eV Å. The fit gives about 0.036, which is too small to be resolved here.", "Spins at the conduction edge: the band's two branches lie within 1 meV of each other. Near Γ they have no splitting that is linear in k, or one with a coefficient under 0.05 eV Å."]}, "run_times": {"this_property": ["r²SCAN+SOC single point with band energies (8 atoms, 75 k-points, with a search for the band edges over many further k-points): 23 s on 16 vCPUs (Intel Xeon)."]}}